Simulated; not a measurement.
{"material": "amorphous Zr₈₁Y₁₉ oxide", "nominal_atomic_percent": {"O": 65.58, "Y": 6.54, "Zr": 27.88}, "how_its_cells_were_made": "The learned potential PET-MAD-S 1.6 cooled 6 melts of about 99 atoms (starting temperature 3500 to 4100 K) at 78 to 250 K/ps, with its pressure corrected to DFT's, to 45% of their starting temperature, and then to 300 K in a few ps. VASP, in r²SCAN+rVV10 without spin, then relaxed each glass's atoms and volume at 0 K. Springs kept the hot anions from pairing. So fast a quench leaves more disorder than a real glass has, and the composition may really crystallise or unmix.", "cell": "Number 3 of 6. One cell's values scatter about the glass's.", "atoms_in_the_cell": {"O": 68, "Y": 8, "Zr": 28}, "structure": {"method": "A learned potential's quench, last relaxed in r²SCAN+rVV10 by our DFT code.", "cubic_cell_side_angstrom": 11.039, "positions_angstrom": {"O": [[2.74, 3.49, 7.36], [9.18, 1.69, 8.45], [9.05, 1.97, 2.65], [4.82, 8.69, 2.27], [4.41, 8.41, 4.9], [3.05, 1.73, 9.91], [4.1, 5.99, 0.92], [0.16, 4.31, 5.83], [9.39, 4.87, 1.96], [3.69, 0.51, 1.54], [5.47, 5.32, 3.66], [2.07, 7.41, 2.83], [4.2, 7.83, 9.94], [4.02, 0.8, 6.92], [5.95, 2.28, 8.2], [7.0, 3.88, 1.6], [2.91, 3.36, 4.0], [2.01, 7.37, 8.3], [1.77, 9.28, 5.11], [8.92, 7.26, 7.08], [6.56, 7.65, 8.12], [0.74, 7.39, 10.53], [9.01, 4.62, 7.54], [8.17, 4.88, 4.6], [10.17, 6.8, 4.03], [6.6, 6.19, 0.64], [6.55, 10.83, 2.21], [0.99, 2.26, 2.37], [10.85, 0.67, 4.4], [2.36, 9.28, 0.35], [10.08, 7.84, 1.5], [9.97, 10.11, 7.5], [8.33, 3.7, 10.0], [1.64, 5.01, 0.93], [10.16, 9.07, 5.16], [5.07, 3.07, 6.05], [0.92, 1.46, 6.51], [6.3, 5.32, 6.67], [6.68, 8.81, 10.74], [0.51, 9.78, 2.52], [3.86, 5.9, 7.24], [5.87, 2.26, 3.49], [9.09, 10.47, 2.14], [6.53, 0.13, 10.08], [7.49, 1.99, 5.38], [9.4, 9.67, 10.44], [5.89, 2.44, 10.85], [0.6, 1.96, 9.15], [0.73, 4.99, 8.74], [6.97, 10.45, 7.42], [6.15, 4.93, 9.31], [9.31, 6.35, 9.72], [0.32, 6.81, 6.49], [4.19, 10.45, 9.52], [10.61, 3.59, 10.96], [3.01, 0.34, 4.13], [0.25, 0.37, 0.36], [8.69, 1.16, 11.03], [7.57, 8.1, 2.74], [6.9, 8.01, 5.41], [2.27, 5.91, 4.98], [3.81, 4.33, 9.77], [4.39, 8.92, 7.43], [2.06, 10.39, 7.41], [0.66, 9.71, 9.4], [7.98, 10.16, 4.53], [5.51, 10.83, 4.96], [3.87, 3.28, 1.45]], "Y": [[2.63, 6.09, 10.24], [10.66, 5.87, 0.56], [7.59, 5.85, 2.61], [1.7, 2.87, 0.35], [0.99, 2.64, 4.68], [10.76, 7.66, 8.53], [2.79, 9.6, 2.52], [3.15, 5.33, 2.86]], "Zr": [[10.79, 0.69, 2.35], [8.36, 9.17, 6.39], [9.67, 5.61, 5.79], [3.57, 10.15, 5.81], [7.56, 0.96, 3.58], [0.31, 9.16, 0.45], [9.46, 8.73, 3.2], [1.84, 5.45, 6.98], [5.4, 4.41, 0.25], [4.56, 0.92, 10.85], [4.82, 4.17, 7.88], [3.95, 1.93, 3.07], [7.43, 1.96, 9.47], [5.98, 1.2, 6.46], [10.25, 3.58, 8.93], [5.86, 9.44, 8.91], [1.05, 7.45, 4.53], [7.8, 10.34, 0.53], [0.35, 10.57, 6.02], [5.27, 7.24, 6.49], [6.1, 9.16, 3.83], [5.26, 7.65, 0.62], [8.78, 3.24, 1.04], [2.36, 1.6, 7.93], [6.36, 4.0, 4.87], [10.32, 0.29, 9.52], [7.77, 5.91, 8.57], [2.63, 9.13, 9.14]]}}, "density": {"method": "The volume that VASP's r²SCAN+rVV10 gave after the learned potential's quench.", "known_error": "It was 4% from the measured density (root mean square) in 45 oxide glasses and dense films.", "g_per_cm3": 5.37}, "thermal_conductivity": {"method": "Calculated by the harmonic theory of Allen and Feldman, in r²SCAN+rVV10 without spin, by our plane-wave PAW DFT code. That relaxed the cell's atoms again at its volume, to 0.003 eV/Å, and found its force constants by perturbation theory, at 500 eV and Γ. They were interpolated to 4×4×4 wavevectors, with the long-ranged forces of the Born charges. A mode's diffusivity sums its couplings to the others by the heat flux, and we gave that sum's delta function a Gaussian's standard deviation of 1.1 meV, which is four spacings of the lower half of the modes. The modes have Bose–Einstein statistics, and the structure is frozen at every temperature. Anharmonicity, the long free paths of sound waves, any electrons' heat and a film's interfaces are left out.", "known_error": "It usually reads low, and it failed its check on films. For about 55 bulk oxide glasses at room temperature, it gave a median 0.8 of the measured value, and 0.65 to 1.1 for eight in ten. About a quarter of those were measured as diffusivities, which we multiplied by our own heat capacities. For 19 oxide and nitride films the median was 0.8 too, but that range was 0.5 to 1.6, and it predicted the changes between one laboratory's films no better than assuming none. In–Zn and In–Ga–Zn oxides read 0.45 to 0.75, and no oxide of Hf or Zr could be checked. Other temperatures are nearly unchecked, and the cold values can be much lower still, as Si₃N₄'s was at 100 K.", "at_300_k_w_per_m_k": 1.02, "along_x_y_and_z_at_300_k_w_per_m_k": [1.08, 1.01, 0.977], "by_temperature_w_per_m_k": {"100 K": 0.511, "150 K": 0.715, "200 K": 0.857, "250 K": 0.954, "300 K": 1.02, "400 K": 1.1, "500 K": 1.15, "600 K": 1.17}}, "dielectric_response": {"method": "Perturbation theory in r²SCAN+rVV10 by our DFT code, on a shifted 2×2×2 mesh, with the ions' part from the harmonic modes at Γ. One soft mode can dominate that part in a cell.", "known_error": "These weren't themselves checked against measurements. In 356 oxide cells both constants were a median 2% above those of a method in VASP, whose static constant erred by about 25% against measured oxides. That one was 1.6 to 1.8 times too high for five of nine films with much La or Zr, and only 0.4 to 0.6 of the four highest measured constants, those of Nb₂O₅, SrTa₂O₆, LaLuO₃ and a bismuth borate.", "electronic_dielectric_constant": 4.49, "static_dielectric_constant": 22.0, "mean_born_charges_e": {"O": -2.54, "Y": 3.91, "Zr": 5.05}}, "notes_on_the_results": {"remarks": ["2 of the 6 melts showed Bragg peaks at first, and ended amorphous only when cooled again, faster."]}, "run_times": ["r²SCAN+rVV10 relaxation, perturbation theory with a field and Allen–Feldman sums in our DFT code (104 atoms): 605 s on 16 vCPUs (AMD EPYC)."]}